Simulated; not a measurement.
{"formula": "KAg2Cl3", "space_group": "Cmcm", "property": "relaxed structure and formation energy", "method": {"name": "r²SCAN+rVV10", "program": "dft"}, "notes": ["The hull is built from a list of measured and predicted phases of these elements, in the same method. Most of those were relaxed by a learned potential and then loosely by DFT, which in a few left the potential's cell as it was.", "In our tests the cohesive energies of 22 transition metals missed by 0.4 eV per atom on average, and a compound carries its elements' errors in proportion.", "A label such as Cl1 counts that element's sites, in the structure's order.", "The formation energy is relative to bcc K, fcc Ag and Cl₂ molecules.", "r²SCAN+rVV10 puts Cu's and Ag's filled d levels too high, so such a compound's gap is typically 1 to 2 eV too narrow, and can close."], "structure": {"cell": {"a": 12.824, "b": 8.761, "c": 5.927}, "sites": [["K", "4c", 0, 0.1632, 0.25], ["Ag", "8g", 0.1723, 0.6529, 0.25], ["Cl", "4c", 0, 0.8099, 0.25], ["Cl", "8g", 0.1888, 0.366, 0.25]], "relaxed_in": "r²SCAN+rVV10", "before_relaxation": {"source": "a calculated one from the Alexandria database", "space_group": "Cmc2_1", "cell": {"a": 13.614, "b": 8.142, "c": 6.813}, "sites": [["K", "4a", 0, 0.1914, 0], ["Ag", "8b", 0.1712, 0.3267, 0.48], ["Cl", "4a", 0, 0.1889, 0.5295], ["Cl", "8b", 0.1914, 0.3714, 0.0979]]}}, "values": {"formation_energy_eV_per_atom": -1.127, "energy_above_hull_meV_per_atom": 84, "cohesive_energy_eV_per_atom": 2.99, "band_gap_eV": 2.25, "gap_is_direct": false, "least_direct_gap_eV": 2.49, "density_g_per_cm3": 3.6, "volume_Å3_per_atom": 27.74, "magnetic_order": "none", "dimensions_of_bonding": 3, "is_polar": false, "nearest_neighbours_Å": {"Ag–Cl": 2.52, "K–Cl": 2.97}, "neighbours": {"K": "5 Cl (2 at 2.97, 2 at 3.00 and 1 at 3.10 Å) [KCl₅ trigonal bipyramid]", "Ag": "5 Cl (3 at 2.52 to 2.60 and 2 at 2.98 Å)", "Cl1": "2 Ag at 2.60 Å (116° apart) and 3 K (2 at 2.97 and 1 at 3.10 Å)", "Cl2": "4 Ag (1 at 2.52, 1 at 2.58 and 2 at 2.98 Å, the nearest two 141° apart) and 1 K at 3.00 Å"}, "shortest_distances_of_other_pairs_Å": {"Ag–Ag": 3.96}, "lowest_mixture_of_other_formulas": [{"formula": "AgCl", "space_group": "Fm-3m", "share_of_atoms": 0.667, "formation_energy_eV_per_atom": -0.673, "structure_is_from": "the Materials Project"}, {"formula": "KCl", "space_group": "Fm-3m", "share_of_atoms": 0.333, "formation_energy_eV_per_atom": -2.288, "structure_is_from": "the Materials Project"}], "energy_above_that_mixture_meV_per_atom": 84}, "notes_on_the_results": {"notes": ["DFT reaches this structure both by itself and after a learned potential has taken the relaxation's first steps. No distortion of lower symmetry was looked for, except any that an order of spins or orbitals brings, so the crystal may be unstable against one.", "The crystal's relaxation began in space group Cmc2_1 with 12 atoms in the primitive cell, and ended within 0.03 Å of the higher symmetry of space group Cmcm.", "Through its 5 Cl, Ag shares edges with 4 Ag, and corners with 5 Ag (Ag–Cl–Ag 116 to 170°). That count leaves out K.", "Another structure of this formula, one from Alexandria in space group Cmc2_1, is level with the crystal, and has nearly the same volume.", "No moments survive from a start with parallel spins.", "The band gap is indirect, from the zone-boundary point k = (0, 0, 0.5) to Γ. The least direct gap lies at Γ. Here k is in the reciprocal axes of the conventional cell."], "on_the_method": {"known_error": "On compounds with a large volume per atom in our tests, it missed measured formation enthalpies by 0.06 eV per atom and volumes by 1.7% on average. Its competing phases and elements may have used any of our builds. Put on one zero, their energies agreed within 0.13 meV per atom in nine of ten, but about one magnetic run in fifty ended in another state."}}, "run_times": {"relaxation_and_ground_state": ["The learned potential PET-MAD, first guess at the structure, which DFT may not use (12 atoms): 18 s on 4 vCPUs (AMD EPYC).", "r²SCAN+rVV10 single point, 2 runs (12 atoms, 36 k-points, spin-polarised): 43 to 48 s each on 4 vCPUs (Intel Xeon).", "r²SCAN+rVV10 relaxation, 3 runs (12 atoms): from 9 s (36 k-points, 7 steps) to 16 s (120 k-points, 2 steps) on 16 vCPUs, summing to 34 s.", "r²SCAN+rVV10 relaxation, 2 runs (12 atoms): 15 s (24 k-points, 2 steps) and 26 s (16 k-points, 9 steps) on 4 vCPUs (Intel Xeon).", "r²SCAN+rVV10 single point with band energies (12 atoms, 36 k-points, bands at 57 k-points): 11 s on 16 vCPUs (AMD EPYC).", "r²SCAN+rVV10 single point with band energies (12 atoms, 36 k-points, bands at 8 k-points): 15 s on 4 vCPUs (Intel Xeon).", "Together these used 23 vCPU-minutes."]}}